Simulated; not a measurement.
{"material": "amorphous SiO₂/largely crystalline HfO₂ with an oxide layer of La, at 3.6×10¹⁴ cations/cm²", "family": "thinner and thicker dipole layers between amorphous silica and largely crystalline hafnia", "design": {"dopant": "La", "codopant": null, "share": 50, "cations": 4}, "added_cations_1e14_per_cm2": {"La": 3.63}, "method": "Learned potentials made this structure. NEP89 quenched the two films, and PET-MAD relaxed them, and then, with every mass set to 25 u, melted the middle of the stack at 5000 K, held it at 3200 K for 4.5 ps, cooled it to 1400 K in 9 ps and then to 100 K, and relaxed it. r²SCAN at 500 eV (PAW, Γ point, dipole correction) then relaxed it for up to 12 steps, towards 0.12 eV/Å. Atoms tagged 0 stayed where the potentials put them, and those tagged 2 moved as one body. The undoped stacks' and crystalline oxides' values were calculated beforehand in the DFT code, with the same PAW files. A threshold shift is the vacuum step of a blank, which is the same stack with a layer of HfO₂, less this stack's. The blank's layer has as many cations as this one. What HSE06 adds to the blank is taken from a blank with eight. No cell was tested for whether bonds still join the silica to the hafnia.", "check_against_measurements": "At this dose the method failed its check. With La, Al and Y, mean shifts from the blank were 0.165 V off, where predicting no shift gives 0.166, though the three came out in the measured order. From the stack with no layer, which wasn't the check's zero, they were 0.05 V off. The measured values were interpolated or scaled from other doses, and the other elements and quantities are unchecked at this one. Measured with La alone, in other stacks: −55 mV for each 10¹⁴/cm² (Suarez-Segovia et al., IEEE Electron Device Letters), and −0.35 V from a cap of unknown dose (Sato et al., VLSI Symposium 2008).", "limits": "There is no silicon channel, gate metal or fixed charge, and the layer was put at the interface by hand. The potentials have no explicit long-range electrostatics. PET-MAD's energies favour large dipoles more than r²SCAN's do, so it probably exaggerates differences between layers. The slab's free faces can set its gap. The melt's height is fixed by an assumed volume for each oxide, which the added thickness mostly repeats.", "note": "This is one small glass. Its step scatters from glass to glass by 0.6 to 1.2 V, depending on the layer, so only the mean of many is a prediction. A state's shares are as the DFT code divides it among the atoms, and another division would give other shares.", "zero_of_the_shifts": "The blank only adds HfO₂ to HfO₂, which should shift nothing, yet its vacuum step lies 0.21 ± 0.05 V from that of the stack with no layer, for an unknown cause. So the zero of these shifts is unsure by about that much, and those from the blank were mostly more negative than the measured ones.", "threshold_shift_of_all_cells_V": {"mean": -0.358, "standard_error": 0.069, "cells": 128, "mean_from_the_stack_with_no_layer": -0.145}, "r2SCAN": {"vacuum_step_hafnia_less_silica_eV": -1.009, "slab_gap_eV": 4.253, "highest_filled_state_shares": {"O": 0.95, "Si": 0.0, "Hf": 0.05, "La": 0.0}, "lowest_empty_state_shares": {"O": 0.4, "Si": 0.01, "Hf": 0.4, "La": 0.19}, "threshold_shift_V": 0.346, "largest_force_left_eV_per_angstrom": 0.106, "dopants": {"La": {"effective_coordination_number": 5.43, "oxygen_bond_angstrom": 2.432, "share_of_its_oxygens_on_Si": 0.42, "share_of_its_oxygens_on_Hf": 0.68}}, "Si_O_Si_bridges": 43, "oxygens_on_one_Si": 10, "O_O_bonds": 0}, "structure_from_the_learned_potentials": {"cell_angstrom": [10.5, 10.5, 28.0], "elements": "O O O O O O O O O Si O O Si Si O Si Si Si O O O O O O O Si O O O O O Si O O O O O O O O O O Si Si Si O Si O O O Si O O O Si Si O O Si Si Si O Si O Si Si O O Si O Si Si O Hf O O Hf Hf Hf O O Hf Hf O O O O Hf O O O O Hf Hf Hf Hf Hf O O O O Hf Hf O O O Hf O Hf O O O Hf Hf O O Hf O O Hf O Hf O O O Hf Hf O O O O O O Hf O O O O O O O O O O La La O O O O La La O O", "tags": "0110111011010100010100100010011100100001110011011111110100010000010011112111221212211112112211111122211222221222112122222212122111112212221211111111111111", "positions_angstrom": [[2.528, 2.356, 7.798], [3.81, 9.142, 9.103], [7.544, 2.336, 9.89], [9.384, 2.866, 5.525], [1.193, 8.825, 13.238], [7.065, 10.214, 14.735], [10.346, 0.206, 14.519], [5.701, 1.542, 8.183], [1.263, 3.347, 12.545], [2.381, 8.57, 9.565], [9.777, 0.232, 5.795], [1.164, 9.627, 9.674], [1.121, 2.605, 8.572], [8.386, 1.418, 10.947], [4.651, 5.591, 5.255], [5.046, 5.304, 8.409], [5.757, 1.38, 6.57], [10.039, 9.518, 9.716], [10.267, 6.33, 7.61], [5.381, 3.288, 14.256], [6.161, 8.542, 7.913], [0.676, 4.146, 8.415], [7.292, 0.535, 11.772], [8.3, 8.687, 6.243], [2.06, 7.514, 8.396], [2.782, 2.344, 6.179], [9.636, 6.364, 14.422], [6.246, 7.569, 5.47], [6.214, 5.723, 7.378], [5.904, 9.202, 10.47], [2.556, 7.929, 11.054], [1.775, 7.498, 12.39], [2.756, 3.814, 5.491], [6.211, 10.37, 6.096], [5.191, 1.475, 10.626], [10.495, 1.789, 7.73], [9.468, 9.701, 8.249], [2.093, 6.323, 6.086], [4.251, 1.66, 5.957], [8.365, 6.531, 12.165], [1.237, 2.224, 10.106], [9.604, 8.099, 10.375], [6.706, 8.83, 6.416], [8.045, 3.649, 6.111], [8.156, 6.406, 13.801], [5.119, 7.578, 16.346], [3.29, 5.213, 6.074], [0.497, 6.542, 11.925], [9.503, 2.42, 11.584], [4.947, 6.708, 9.339], [5.755, 0.096, 11.376], [5.474, 3.973, 9.306], [7.866, 2.363, 13.542], [9.378, 0.25, 10.452], [1.117, 7.121, 7.125], [6.98, 3.418, 14.34], [1.428, 1.684, 5.53], [7.371, 4.934, 5.283], [9.78, 4.975, 8.377], [0.629, 2.241, 11.605], [6.162, 5.963, 5.772], [6.855, 2.518, 6.135], [9.676, 9.382, 6.678], [8.59, 4.231, 7.551], [10.389, 1.69, 6.099], [5.241, 8.356, 9.227], [3.717, 4.89, 7.604], [0.492, 8.458, 6.433], [9.571, 6.635, 11.067], [9.402, 5.481, 9.913], [5.946, 2.405, 9.512], [1.142, 10.451, 13.493], [3.48, 8.952, 22.745], [1.349, 1.323, 16.174], [5.356, 2.688, 17.996], [8.548, 2.904, 18.371], [1.732, 2.552, 22.315], [1.732, 7.801, 22.312], [8.47, 1.008, 14.936], [6.983, 6.512, 22.681], [4.853, 10.376, 12.675], [3.481, 5.137, 21.214], [5.232, 7.8, 22.313], [0.986, 0.729, 12.129], [8.608, 0.302, 16.772], [6.966, 5.383, 19.074], [5.373, 5.11, 16.946], [10.485, 10.387, 21.214], [8.636, 7.969, 16.825], [3.183, 1.902, 16.609], [10.479, 3.702, 22.738], [5.23, 9.267, 20.925], [3.641, 3.8, 17.246], [5.206, 0.742, 18.484], [5.046, 6.761, 18.308], [6.8, 8.72, 16.246], [7.004, 3.95, 17.624], [8.609, 5.194, 17.096], [10.482, 6.513, 22.681], [3.483, 1.262, 22.687], [1.732, 4.016, 20.923], [10.256, 3.809, 17.466], [1.749, 9.279, 18.65], [8.734, 9.271, 20.921], [1.734, 1.29, 20.733], [8.735, 6.542, 20.727], [8.732, 2.55, 22.308], [10.482, 8.954, 22.739], [8.988, 0.93, 18.596], [6.979, 3.7, 22.734], [5.228, 1.288, 20.727], [6.983, 1.261, 22.678], [8.605, 6.722, 18.483], [1.67, 6.083, 18.446], [5.232, 6.539, 20.729], [2.647, 6.649, 13.446], [5.23, 2.551, 22.308], [8.731, 4.019, 20.92], [8.737, 1.291, 20.725], [10.481, 5.136, 21.213], [1.734, 6.538, 20.729], [6.982, 10.384, 21.212], [10.484, 10.217, 19.174], [3.482, 3.703, 22.74], [2.335, 0.554, 14.406], [6.981, 5.136, 21.212], [3.482, 10.385, 21.218], [10.317, 5.272, 19.053], [3.098, 7.67, 18.363], [6.76, 7.827, 18.349], [0.371, 7.734, 18.399], [3.637, 5.231, 18.918], [1.734, 9.265, 20.921], [8.733, 7.803, 22.309], [7.036, 0.221, 19.077], [3.481, 6.511, 22.684], [10.482, 1.261, 22.684], [5.229, 4.017, 20.918], [1.745, 4.01, 17.885], [6.982, 8.952, 22.738], [1.452, 9.893, 16.8], [0.243, 1.834, 17.809], [1.008, 6.03, 16.512], [3.198, 4.602, 15.493], [4.759, 0.92, 14.626], [1.099, 4.818, 14.208], [7.441, 2.878, 15.854], [5.467, 10.305, 16.768], [7.114, 7.447, 14.502], [7.29, 4.994, 14.042], [0.128, 8.033, 15.834], [4.815, 5.957, 14.656], [3.466, 10.39, 19.075], [0.219, 3.02, 15.581]]}, "structure_after_r2SCAN": {"cell_angstrom": [10.5, 10.5, 28.0], "elements": "O O O O O O O O O Si O O Si Si O Si Si Si O O O O O O O Si O O O O O Si O O O O O O O O O O Si Si Si O Si O O O Si O O O Si Si O O Si Si Si O Si O Si Si O O Si O Si Si O Hf O O Hf Hf Hf O O Hf Hf O O O O Hf O O O O Hf Hf Hf Hf Hf O O O O Hf Hf O O O Hf O Hf O O O Hf Hf O O Hf O O Hf O Hf O O O Hf Hf O O O O O O Hf O O O O O O O O O O La La O O O O La La O O", "tags": "0110111011010100010100100010011100100001110011011111110100010000010011112111221212211112112211111122211222221222112122222212122111112212221211111111111111", "positions_angstrom": [[2.528, 2.356, 7.798], [3.806, 9.135, 9.11], [7.539, 2.343, 9.919], [9.384, 2.866, 5.525], [1.12, 8.703, 13.207], [7.007, 10.077, 14.692], [10.282, 0.087, 14.473], [5.701, 1.542, 8.183], [1.356, 3.189, 12.566], [2.376, 8.561, 9.57], [9.777, 0.232, 5.795], [1.161, 9.615, 9.666], [1.121, 2.605, 8.572], [8.386, 1.405, 10.958], [4.651, 5.591, 5.255], [5.046, 5.304, 8.409], [5.757, 1.38, 6.57], [10.037, 9.508, 9.717], [10.267, 6.33, 7.61], [5.341, 3.195, 14.268], [6.161, 8.542, 7.913], [0.676, 4.146, 8.415], [7.297, 0.468, 11.732], [8.3, 8.687, 6.243], [2.06, 7.514, 8.396], [2.782, 2.344, 6.179], [9.601, 6.226, 14.379], [6.246, 7.569, 5.47], [6.214, 5.723, 7.378], [5.904, 9.165, 10.463], [2.536, 7.882, 11.044], [1.741, 7.403, 12.36], [2.756, 3.814, 5.491], [6.211, 10.37, 6.096], [5.196, 1.454, 10.622], [10.495, 1.789, 7.73], [9.468, 9.701, 8.249], [2.093, 6.323, 6.086], [4.251, 1.66, 5.957], [8.333, 6.495, 12.13], [1.235, 2.191, 10.096], [9.6, 8.092, 10.385], [6.706, 8.83, 6.416], [8.045, 3.649, 6.111], [8.125, 6.294, 13.757], [5.072, 7.451, 16.304], [3.29, 5.213, 6.074], [0.476, 6.453, 11.871], [9.525, 2.387, 11.605], [4.945, 6.699, 9.34], [5.755, 0.063, 11.354], [5.468, 3.969, 9.308], [7.782, 2.225, 13.489], [9.382, 0.25, 10.434], [1.117, 7.121, 7.125], [6.944, 3.308, 14.302], [1.428, 1.684, 5.53], [7.371, 4.934, 5.283], [9.78, 4.975, 8.377], [0.65, 2.149, 11.603], [6.162, 5.963, 5.772], [6.855, 2.518, 6.135], [9.676, 9.382, 6.678], [8.59, 4.231, 7.551], [10.389, 1.69, 6.099], [5.238, 8.345, 9.222], [3.717, 4.89, 7.604], [0.492, 8.458, 6.433], [9.546, 6.613, 11.046], [9.364, 5.47, 9.891], [5.947, 2.398, 9.52], [1.076, 10.326, 13.457], [3.436, 8.789, 22.707], [1.285, 1.182, 16.136], [5.316, 2.531, 17.95], [8.493, 2.749, 18.326], [1.688, 2.388, 22.276], [1.688, 7.637, 22.274], [8.4, 0.875, 14.887], [6.939, 6.348, 22.643], [4.837, 10.324, 12.636], [3.437, 4.973, 21.176], [5.188, 7.636, 22.275], [0.951, 0.61, 12.089], [8.54, 0.172, 16.725], [6.926, 5.224, 19.043], [5.334, 4.97, 16.908], [10.441, 10.223, 21.176], [8.599, 7.844, 16.814], [3.118, 1.775, 16.542], [10.435, 3.538, 22.7], [5.186, 9.103, 20.887], [3.598, 3.66, 17.2], [5.17, 0.595, 18.465], [4.992, 6.608, 18.263], [6.759, 8.59, 16.224], [6.956, 3.806, 17.591], [8.555, 5.054, 17.06], [10.438, 6.349, 22.643], [3.439, 1.098, 22.649], [1.688, 3.852, 20.885], [10.214, 3.673, 17.416], [1.708, 9.127, 18.622], [8.69, 9.107, 20.883], [1.69, 1.126, 20.695], [8.691, 6.378, 20.689], [8.688, 2.386, 22.269], [10.438, 8.79, 22.7], [8.94, 0.786, 18.554], [6.935, 3.537, 22.696], [5.184, 1.124, 20.689], [6.939, 1.097, 22.64], [8.559, 6.563, 18.448], [1.623, 5.916, 18.419], [5.188, 6.375, 20.691], [2.608, 6.552, 13.415], [5.186, 2.387, 22.27], [8.687, 3.855, 20.882], [8.693, 1.127, 20.687], [10.437, 4.972, 21.174], [1.69, 6.374, 20.691], [6.938, 10.221, 21.174], [10.436, 10.068, 19.133], [3.438, 3.54, 22.702], [2.279, 0.394, 14.374], [6.937, 4.972, 21.174], [3.438, 10.222, 21.18], [10.268, 5.109, 19.022], [3.043, 7.504, 18.311], [6.705, 7.664, 18.316], [0.344, 7.576, 18.363], [3.601, 5.072, 18.882], [1.69, 9.101, 20.883], [8.689, 7.639, 22.271], [6.995, 0.062, 19.045], [3.437, 6.347, 22.646], [10.438, 1.098, 22.646], [5.185, 3.854, 20.88], [1.714, 3.848, 17.862], [6.938, 8.788, 22.7], [1.395, 9.754, 16.78], [0.199, 1.7, 17.773], [0.888, 5.824, 16.503], [3.145, 4.509, 15.476], [4.69, 0.812, 14.608], [1.069, 4.694, 14.179], [7.426, 2.774, 15.806], [5.425, 10.172, 16.747], [7.088, 7.317, 14.483], [7.262, 4.874, 13.953], [0.098, 7.88, 15.823], [4.792, 5.833, 14.615], [3.428, 10.224, 19.038], [0.18, 2.887, 15.536]]}, "run_times": ["melt and quench of 2 cells with the learned potential PET-MAD, 64 runs (154 atoms): 1,943 to 4,357 s each on 4 vCPUs (AMD EPYC, Intel Xeon).", "r²SCAN relaxation, 128 runs (154 atoms): 103 to 865 s each on 16 vCPUs (AMD EPYC, Intel Xeon).", "HSE06 single point, 4 runs (154 atoms): 361 to 417 s each on 16 vCPUs (AMD EPYC)."]}